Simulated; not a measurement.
{"formula": "CsRbNpO4", "space_group": "I4mm", "property": "electric field gradients and quadrupole couplings", "method": {"name": "r²SCAN+U (U = 1 eV on Np)", "program": "dft", "known_error": "In our tests on 74 crystals, none a known magnet or with a U, 83 quadrupole couplings lay typically 10% from the measured ones, but small ones can be far off, and in four salts with nearly degenerate d orbitals Fe's Mössbauer splittings were mostly 1.6 to 3 times too large."}, "notes": ["The gradients are for atoms at rest. Vzz is the tensor's principal value of largest size. A coupling is the size of eQVzz/h, for the isotope's tabulated quadrupole moment Q (Stone, IAEA, INDC(NDS)-0833, 2021). A site's number counts its element's sites in the structure's order.", "Spin–orbit coupling is left out, which can move the gradients at and beside Np. In our tests it moved some heavy elements' by next to nothing, and Bi's in Bi₂Se₃ by over half.", "The gradients are those of the magnetic state, whose order, uneven filling of the orbitals or slight distortion can give a site a gradient or an asymmetry that the structure's symmetry forbids. Where it makes a site's atoms differ, the largest is given. An NQR line leaves out the hyperfine field of that order, which would split it.", "The remaining notes are on the crystal's structure and ground state.", "The ground state's moments on neptunium are the spins alone, without the orbital moments that spin–orbit coupling brings. The real moments on neptunium, and their order, may be quite different, or they may vanish.", "With spin–orbit coupling a gap in r²SCAN+U is usually too narrow, so it needn't be nearer the real one than the gap without.", "r²SCAN+U can choose the wrong magnetic order, or give one to a crystal that really has none."], "caution": "Some of these results are doubtful; see the notes after them.", "structure": {"cell": {"a": 4.361, "c": 14.505}, "sites": [["Cs", "2a", 0, 0, 0], ["Rb", "2a", 0, 0, 0.3041], ["Np", "2a", 0, 0, 0.6594], ["O", "2a", 0, 0, 0.5284], ["O", "2a", 0, 0, 0.7903], ["O", "4b", 0, 0.5, 0.1603]], "relaxed_in": "r²SCAN+U (U = 1 eV on Np)", "starting_structure": "a calculated one from the Alexandria database"}, "values": {"sites": {"Cs": {"Vzz_1e21_V_per_m2": -1.95, "asymmetry": 0.0, "isotope": "133Cs", "quadrupole_coupling_size_MHz": 0.162, "highest_NQR_line_MHz": 0.035}, "Rb": {"Vzz_1e21_V_per_m2": 0.96, "asymmetry": 0.0, "Vzz_axis": "along c (towards a neighbouring O)", "isotope": "87Rb", "quadrupole_coupling_size_MHz": 3.1, "highest_NQR_line_MHz": 1.55}, "Np": {"Vzz_1e21_V_per_m2": null}, "O1": {"Vzz_1e21_V_per_m2": 3.92, "asymmetry": 0.0, "isotope": "17O", "quadrupole_coupling_size_MHz": 2.43, "highest_NQR_line_MHz": 0.728}, "O2": {"Vzz_1e21_V_per_m2": 3.45, "asymmetry": 0.0, "isotope": "17O", "quadrupole_coupling_size_MHz": 2.14, "highest_NQR_line_MHz": 0.641}, "O3": {"Vzz_1e21_V_per_m2": -3.72, "asymmetry": 0.99, "isotope": "17O", "quadrupole_coupling_size_MHz": 2.3, "highest_NQR_line_MHz": 0.611}}}, "ground_state": {"method": "r²SCAN+U", "program": "dft", "energy_above_hull_meV_per_atom": 5, "magnetic_order": "antiferromagnetic"}, "notes_on_the_results": {"notes": ["In 10²¹ V/m², Vzz comes out as +44.7 (asymmetry 0.00) at Np. That isn't given as a value, since the f shell may be partly filled, and this calculation can't be relied on for which of its orbitals are filled.", "Where the asymmetry is near 1, Vzz's sign and axis say little.", "The remaining notes are on the crystal's structure and ground state.", "The electrons with a U may settle in several states, and this is the lowest that a search found in this cell."]}, "run_times": {"this_property": ["r²SCAN+U single point with electric field gradients (14 atoms, 144 k-points, spin-polarised): 41 s on 16 vCPUs (Intel Xeon)."]}}